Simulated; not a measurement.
{"formula": "Ag2MgAlSe4", "space_group": "I-4", "property": "electric field gradients and quadrupole couplings", "method": {"name": "r²SCAN+rVV10", "program": "dft", "known_error": "In our tests on 74 crystals, 83 quadrupole couplings of various elements lay typically 10% from the measured ones, and within 25% four times in five, though small ones can be far off."}, "notes": ["The gradients are for atoms at rest. Vzz is the tensor's principal value of largest size. A coupling is the size of eQVzz/h, for the isotope's tabulated quadrupole moment Q (Stone, IAEA, INDC(NDS)-0833, 2021). A site's number counts its element's sites in the structure's order."], "caution": "Some of these results are doubtful; see the notes after them.", "structure": {"cell": {"a": 5.988, "c": 11.219}, "sites": [["Ag", "2a", 0, 0, 0], ["Ag", "2c", 0, 0.5, 0.25], ["Mg", "2b", 0, 0, 0.5], ["Al", "2d", 0, 0.5, 0.75], ["Se", "8g", 0.2302, 0.2635, 0.6308]], "relaxed_in": "r²SCAN+rVV10", "starting_structure": "a calculated one from the Alexandria database"}, "values": {"sites": {"Ag1": {"Vzz_1e21_V_per_m2": -1.45, "asymmetry": 0.0}, "Ag2": {"Vzz_1e21_V_per_m2": 2.16, "asymmetry": 0.0}, "Mg": {"Vzz_1e21_V_per_m2": -0.16, "asymmetry": 0.0, "isotope": "25Mg", "quadrupole_coupling_size_MHz": 0.762, "highest_NQR_line_MHz": 0.229}, "Al": {"Vzz_1e21_V_per_m2": 0.19, "asymmetry": 0.0, "Vzz_axis": "along c", "isotope": "27Al", "quadrupole_coupling_size_MHz": 0.667, "highest_NQR_line_MHz": 0.2}, "Se": {"Vzz_1e21_V_per_m2": -10.0, "asymmetry": 0.22}}}, "ground_state": {"method": "r²SCAN+rVV10", "program": "dft", "energy_above_hull_meV_per_atom": 92, "magnetic_order": "none"}, "notes_on_the_results": {"notes": ["By Löwdin's projections, Al's p orbital along the axis of Vzz holds 0.56 electrons, and the two across it 0.56 each on average. These counts move charge from anions to cations, so they compare only between sites with like neighbours, and to about 0.03 electron. In our tests an imbalance of under 0.2 electron followed the gradient poorly.", "At Ag1, Ag2, Mg and Se, a coarser mesh of k-points may change the gradient by up to a quarter, or by 0.04 × 10²¹ V/m² where it is small."]}, "run_times": {"this_property": ["r²SCAN+rVV10 single point with electric field gradients, 2 runs (8 atoms): 12 s (972 k-points) and 19 s (2,000 k-points) on 16 vCPUs (AMD EPYC).", "r²SCAN+rVV10 single point (8 atoms, 432 k-points): 87 s on 4 vCPUs (Intel Xeon).", "Together these used 14 vCPU-minutes."]}}